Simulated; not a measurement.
{"property": "formation energy and charge levels of a defect in a 2D semiconductor or insulator", "host": "monolayer SnS₂ (1T)", "formula": "SnS2", "defect": "an interstitial of Fe inside the layer", "symbol": "Fe_i", "series": ["Interstitials in monolayer SnS₂, with what is put in changing", "Monolayers with Fe as an interstitial, with the host changing"], "method": "Plane-wave PAW DFT in our DFT code, on a free-standing monolayer that repeats only in its plane, with no symmetry and no vibrations. r²SCAN+rVV10 made 95 rough relaxations in a cell of 36 sites at one k-point, from different sites, remade bonds, random moves and net spins, and from the lowest neutral shapes among 120 relaxations in the learned potential PET-MAD and in another. r²SCAN+rVV10 relaxed the lowest few at each charge in the main cell of 108 sites at Γ, and HSE06, which has no dispersion here, relaxed the lowest few of those, and each charge's shape at the next. r²SCAN+rVV10 also tried HSE06's lowest. rev-vdW-DF2 relaxed only r²SCAN+rVV10's lowest, or failing that HSE06's. Each of these three functionals has its own lattice, which is held. Forces were brought under 0.025 eV/Å. The charges from −2 to +2 were tried. The screened hybrid is a single point on HSE06's structure. It is r²SCAN with a share of exact exchange that follows the sheet's calculated screening, from 13% at short range to 100% at long range. Spin–orbit coupling is only in the values that name it, which are single points with any moment along the normal. Each listed charge's lowest state in the main cell was tested by our DFT code's search for lower electronic states. A charged cell is corrected to a lone defect by our own form of the dielectric-slab correction (after Komsa and others, Phys. Rev. X 4, 031044), with r²SCAN+rVV10's static polarisabilities and the far atoms' potentials.", "lab_check_and_known_error": "This kind missed its lab check for levels, sites and ionisation energies, and passed it for the type of doping. The levels were measured by tunnelling in Mo and W dichalcogenides on substrates, while these sheets are free, and are themselves uncertain by 0.1 to 0.35 eV. With spin–orbit shifts added, HSE06's one-electron levels missed 21 measured depths by 0.30 eV on average (14% of the gap, against a mark of 10%), mostly by being shallower, and ordered 87% of clearly different pairs rightly. Its charge transition levels missed 12 by 0.29 eV (15%), the screened hybrid's by 0.27 (14%), and both ordered only 55% rightly. HSE06 had the measured type of doping in 24 of 26 cases, and the site, shape or spin in 10 of 14, some of them measured on thicker crystals, and two hosts' ionisation energies missed by 3% on average. Before doubtful measurements were set aside those were 25 of 29, 10 of 15 and, for three hosts, 6%. No formation energy was checked against a measurement. In r²SCAN+rVV10, and mostly in Mo and W dichalcogenides, a cell about twice as large moved formation energies and levels by 0.02 eV on average (under 1% of the mean energy or gap), though a shallow carrier's can move by 0.2. In that functional VASP repeated 49 formation energies to 0.02 eV on average (0.7% of their mean size), and 99 levels to under 0.01 eV (0.3% of the gap). In 59 cases from across this kind, a search with three times the starts found an HSE06 state that was over 0.1 eV lower (4% of a typical gap) at 10 of 195 charges, by up to 0.85 eV, though at none in a Mo or W dichalcogenide.", "definitions": "A defect counts as named while its guests stay near their sites and no other atom leaves its own by most of a bond. Other defects of the same atoms, such as swaps, weren't searched in full. Charge transition levels are thermodynamic, between the lowest shapes and spins found at each charge, and include the weakly screened energy of charging a sheet in vacuum. Of the band gaps, only the screened hybrid's and G₀W₀'s have that energy too, so a level just beyond another method's edge (a negative depth) can be inside a free sheet's gap. The screened hybrid's depths can be a few tenths of an eV too large, as its gap is mostly wider than G₀W₀'s and lacks spin–orbit coupling. A substrate or a dielectric would narrow the gap, and make donors and acceptors shallower. A carrier spreads over the cell if its mean weight on the outer half of the atoms is over 60% of that on all. A charge that is only such a carrier isn't counted, and a method that doesn't hold a charge has no value for its levels. A defect that is positive at mid-gap acts as a donor, and one that is negative as an acceptor, while a neutral one may still be a deep trap. There two charges are given where a level lies within 0.1 eV, and a neutral defect's spread carrier counts as given up. The screening length is 2π times the in-plane polarisability. One-electron levels are Kohn–Sham eigenvalues above that method's valence band, aligned by the far atoms with no charge correction. They're among the ten bands on either side of the last filled one, less those that spread over the cell. Without spin or spin–orbit coupling each holds two electrons. HSE06's solid reservoirs have r²SCAN+rVV10's cells, which are scaled to its own minimum unless they hold layers, chains or molecules. In a limit that is rich in one of the host's elements, the monolayer sets the other's, and no further compound is considered. A method in which the monolayer is unstable against its elements has no such limits. Heights count from the bent sheet, and nearest atoms are in Å from the defect's middle, with z along the normal. Moments are Hirshfeld's. A small v is a vacancy.", "notes": ["The functionals differ over magnetic metals, and HSE06 suits them least, so formation energies from metallic Fe are less sure, though the levels don't rest on that. In HSE06, r²SCAN+rVV10 and rev-vdW-DF2 that metal has 2.9, 2.6 and 2.1 μB, and a cohesion of 3.3, 4.9 and 5.0 eV an atom.", "In HSE06 and r²SCAN+rVV10 neutral Fe_i is metastable, since the same atoms are lower as another defect, which is described at the end. No barrier between them was calculated, and no other neutral value is of that form.", "Fe_i(0) has opposed moments in HSE06, which favours them, so it may be a broken-symmetry stand-in for the true spin state. Its largest moment is 2.8 μB there, and 2.3 in r²SCAN+rVV10.", "At the charge +2 the atoms ended in HSE06 as another defect than when neutral, or didn't settle, so the levels and the stable charges leave it out.", "At the charge -1, HSE06 didn't hold a further electron at the defect.", "In HSE06 the level to the charge -2 lies well inside the conduction band, and isn't listed."], "host_values": {"lattice_constants_Å": {"HSE06": [3.66], "r²SCAN+rVV10": [3.655], "rev-vdW-DF2": [3.683]}, "bonds_in_HSE06_Å": {"Sn–S": [2.56]}, "band_gap_eV": {"HSE06": 2.52, "screened hybrid": 3.58, "r²SCAN+rVV10": 1.95, "rev-vdW-DF2": 1.48, "r²SCAN+rVV10 with spin–orbit coupling": 1.96, "G₀W₀ from r²SCAN, on HSE06's structure": 3.38}, "valence_band_from_the_vacuum_eV": {"HSE06": -7.44, "screened hybrid": -8.03, "r²SCAN+rVV10": -7.11, "rev-vdW-DF2": -6.95, "r²SCAN+rVV10 with spin–orbit coupling": -7.11}, "static_screening_length_in_r²SCAN+rVV10_Å": 46.2, "carriers_trapped_by_the_perfect_sheet": {"about": "In the same cells and methods, the sheet with no defect was searched for a pair of holes or of electrons that traps itself, from joined atoms and broken bonds, and in HSE06 for a single carrier, from a few distortions. A positive depth means that they are lower trapped than in the band, and a negative one that the state is metastable. No barrier to trapping was calculated, and none of this was checked against a measurement.", "states": [{"carriers": "two holes", "structure_in_HSE06": "Of the host's atoms, these have drawn together: S–S from 3.66 to 2.11 Å. Of the host's atoms, these have drawn apart: S–Sn from 2.56 to 3.73 Å and S–Sn from 2.56 to 3.74 Å. The sheet bends by 0.2 Å across the cell.", "transition": "(+2/0)", "above_the_valence_band_eV": {"HSE06": 0.08, "screened hybrid": 0.51, "r²SCAN+rVV10": -0.37}}]}, "formation_energy_eV_per_formula_unit": {"HSE06": -1.36, "r²SCAN+rVV10": -1.38, "rev-vdW-DF2": -1.11}}, "formation_energy_when_neutral_eV": {"caution": "Some of these results are doubtful; see the notes after them.", "from bcc Fe": {"HSE06": 1.39, "r²SCAN+rVV10": 1.68, "rev-vdW-DF2": 1.29}, "notes_on_the_results": {"caution": ["At the charge 0 the same atoms were 1.7 eV lower as another defect, in HSE06, which isn't counted."]}}, "energy_released_as_the_free_neutral_atom_joins_the_sheet_eV": {"HSE06": 1.94, "r²SCAN+rVV10": 3.2, "rev-vdW-DF2": 3.74}, "charge_with_the_Fermi_level_at_mid_gap": {"HSE06": "+1", "screened hybrid": "+1", "r²SCAN+rVV10": "+1", "rev-vdW-DF2": "+1 or 0"}, "charges_stable_within_the_gap": {"HSE06": [1, 0], "screened hybrid": [1, 0]}, "charge_transition_levels": [{"transition": "(+1/0)", "caution": "Some of these results are doubtful; see the notes after them.", "from_the_vacuum_eV": {"HSE06": -5.71, "screened hybrid": -5.74, "r²SCAN+rVV10": -5.82, "rev-vdW-DF2": -6.17, "r²SCAN+rVV10 with spin–orbit coupling": -5.82}, "above_the_valence_band_eV": {"HSE06": 1.73, "screened hybrid": 2.28, "r²SCAN+rVV10": 1.29, "rev-vdW-DF2": 0.77, "r²SCAN+rVV10 with spin–orbit coupling": 1.29}, "below_the_conduction_band_eV": {"HSE06": 0.79, "screened hybrid": 1.3, "r²SCAN+rVV10": 0.66, "rev-vdW-DF2": 0.71, "r²SCAN+rVV10 with spin–orbit coupling": 0.67}, "notes_on_the_results": {"caution": ["At the charge +1 the same atoms were 0.3 eV lower as another defect, in HSE06, which isn't counted. At the charge 0 the same atoms were 1.7 eV lower as another defect, in HSE06, which isn't counted."]}}], "agreement_of_the_methods": "HSE06, r²SCAN+rVV10 and rev-vdW-DF2 agree on the sign of the formation energy from the elements, and span 0.39 eV, or 23% of the largest. HSE06, screened hybrid, r²SCAN+rVV10 and rev-vdW-DF2 agree on its charge at mid-gap, though a level lies close to there. From the vacuum, the 4 functionals' (+1/0) levels span 0.46 eV, or 18% of HSE06's gap.", "states": [{"charge": 1, "method": "HSE06", "net_spin_μB": 3, "structure": "One Fe lies 1.32 Å from the sheet's middle plane, in a hollow, with 4 S at 2.19, 2.36 (×2) and 2.74 Å and 3 Sn at 2.60 (×2) and 2.92 Å. Of the host's atoms, these have drawn apart: S–Sn from 2.56 to 3.06 Å and S–Sn from 2.56 to 3.07 Å.", "largest_moments_μB": ["Fe 3.05", "S 0.08", "Sn -0.05", "Sn -0.05"], "Bader_charges_e": ["Fe +0.77"], "one_electron_levels_in_the_gap_eV": {"HSE06": ["0.22: up, filled, 84% on S, 10% on Fe, 6% on Sn", "0.51: down, filled, 55% on S, 35% on Fe, 9% on Sn", "0.70: down, filled, 50% on S, 39% on Fe, 11% on Sn"], "r²SCAN+rVV10 with spin–orbit coupling": ["0.15: filled", "0.32: filled", "0.45: filled", "0.73: filled", "1.81: empty"]}, "charge_correction_eV": 0.61, "nearest_atoms": ["Fe 0.00 0.00 -1.38", "S 1.84 -1.07 -1.85", "S -0.42 2.31 -1.57", "S -2.21 -0.81 -1.57", "Sn 1.70 1.30 0.10", "Sn -0.28 -2.13 0.09", "S -0.32 0.18 1.34", "Sn -2.24 1.29 -0.02"]}, {"charge": 0, "method": "HSE06", "net_spin_μB": 2, "structure": "One Fe lies 1.02 Å from the sheet's middle plane, in a hollow, with 4 S at 2.21, 2.43 (×2) and 2.56 Å and 3 Sn at 2.50 (×2) and 2.88 Å. Of the host's atoms, these have drawn apart: S–Sn from 2.56 to 3.08 Å (×2), S–Sn from 2.56 to 3.09 Å and S–Sn from 2.56 to 3.10 Å.", "largest_moments_μB": ["Fe 2.75", "Sn -0.14", "Sn -0.14", "S -0.14", "S -0.06", "S -0.06"], "Bader_charges_e": ["Fe +0.70"], "one_electron_levels_in_the_gap_eV": {"HSE06": ["0.09: up, filled, 90% on S, 7% on Sn", "0.14: up, filled, 78% on S, 17% on Fe, 5% on Sn", "0.20: up, filled, 82% on S, 10% on Fe, 8% on Sn", "0.45: up, filled, 81% on S, 12% on Fe, 7% on Sn", "0.73: down, filled, 60% on Fe, 35% on S, 5% on Sn", "0.98: down, filled, 57% on S, 25% on Fe, 18% on Sn", "1.12: down, filled, 62% on S, 21% on Sn, 17% on Fe"], "r²SCAN+rVV10 with spin–orbit coupling": ["0.12: filled", "0.24: filled", "0.41 (×2): filled", "0.60: filled", "0.80: filled", "0.85: filled", "1.31: filled"]}, "nearest_atoms": ["Fe 0.00 0.00 -1.04", "S 1.80 -1.04 -1.82", "S -2.28 -0.66 -1.57", "S -0.57 2.31 -1.57", "Sn -0.26 -2.15 0.20", "Sn 1.73 1.30 0.22", "S -0.45 0.27 1.46", "Sn -2.31 1.33 0.04"]}], "lowest_neutral_shapes_of_the_search": [{"method": "r²SCAN+rVV10, roughly, in the small cell", "above_the_lowest_eV": 0.0, "net_spin_μB": 2, "structure": "One Fe lies 0.96 Å from the sheet's middle plane, in a hollow, with 4 S at 2.15, 2.39, 2.41 and 2.57 Å and 3 Sn at 2.46 (×2) and 2.83 Å. Of the host's atoms, these have drawn apart: S–Sn from 2.57 to 3.03 Å, S–Sn from 2.57 to 3.05 Å and S–Sn from 2.57 to 3.09 Å."}, {"method": "r²SCAN+rVV10, roughly, in the small cell", "above_the_lowest_eV": 0.22, "net_spin_μB": 2, "structure": "One Fe lies 0.32 Å from the sheet's middle plane, in line with a site of S on the sheet's far side along the normal, with 4 S at 2.11 and 2.45 (×3) Å and 3 Sn at 2.43 Å."}], "the_same_neutral_atoms_as_another_defect": {"lower_by_eV": {"HSE06": 1.67, "r²SCAN+rVV10": 1.06}, "method": "HSE06", "net_spin_μB": 4, "structure": "One Sn lies 1.62 Å beyond the sheet's outer plane of atoms, in line with a site of S on the sheet's far side along the normal, with 3 S at 2.58 (×2) and 2.65 Å. One Fe lies 0.05 Å along the normal from a site of Sn, with 6 S at 2.50 (×2), 2.55 (×2) and 2.62 (×2) Å."}, "run_times": ["r²SCAN+rVV10 single point in our DFT code (36 atoms): 12 s on 4 vCPUs (AMD EPYC).", "r²SCAN+rVV10 rough relaxations of the search, up to eight in turn, in our DFT code, 21 runs (37 atoms): 69 to 2,446 s each on 4 vCPUs (AMD EPYC, Intel Xeon).", "relaxations with a learned potential, and not DFT (37 atoms): 10 s on one shared H100.", "relaxations with the learned potential PET-MAD, and not DFT (37 atoms): 97 s on 16 vCPUs (Intel Xeon).", "r²SCAN+rVV10 single point in our DFT code, 5 runs (108 to 109 atoms): 35 to 300 s each on 16 vCPUs (AMD EPYC, Intel Xeon).", "r²SCAN+rVV10 relaxation in our DFT code, 10 runs (109 atoms): 100 to 865 s each on 16 vCPUs (AMD EPYC, Intel Xeon).", "HSE06 single point in our DFT code (108 atoms): 14 s on one H100.", "HSE06 relaxation in our DFT code, 16 runs (109 atoms): 13 to 83 s each on one H100.", "r²SCAN+rVV10 search for a lower electronic state in our DFT code, 5 runs (109 atoms): 521 to 1,303 s each on 16 vCPUs (AMD EPYC, Intel Xeon).", "HSE06 search for a lower electronic state in our DFT code, 5 runs (109 atoms): 45 to 152 s each on one H100.", "screened hybrid single point in our DFT code (108 atoms): 28 s on one H200.", "screened hybrid single point with a search for a lower electronic state in our DFT code, 4 runs (109 atoms): 66 to 199 s each on one H100.", "rev-vdW-DF2 single point in our DFT code (108 atoms): 23 s on 16 vCPUs (AMD EPYC).", "rev-vdW-DF2 relaxation with a search for a lower electronic state in our DFT code, 4 runs (109 atoms): 82 to 405 s each on 16 vCPUs (AMD EPYC, Intel Xeon).", "r²SCAN+rVV10 spin–orbit single point in our DFT code (108 atoms): 14 s on one H200.", "r²SCAN+rVV10 spin–orbit single point with a search for a lower electronic state in our DFT code, 3 runs (109 atoms): 34 to 71 s each on one H100."]}